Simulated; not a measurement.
{"formula": "Sr2Au3InSn4", "space_group": "P-4m2", "property": "relaxed structure and formation energy", "method": {"name": "r²SCAN", "program": "dft", "known_error": "On alloys and other crystals with few anions or none in our tests, it missed measured formation enthalpies by 0.05 eV per atom and volumes by 1.5% on average. Its competing phases and elements may have used any of our builds. Put on one zero, their energies agreed within 0.13 meV per atom in nine of ten, but about one magnetic run in fifty ended in another state."}, "notes": ["A learned potential took the relaxation's first steps, and DFT finished it. No distortion of lower symmetry was looked for, except any that an order of spins or orbitals brings, so the crystal may be unstable against one.", "The values with spin–orbit coupling rest on a further run, with no atom moved. All the others leave it out.", "The hull is built from a list of measured and predicted phases of these elements, in the same method. Most of those were relaxed by a learned potential and then loosely by DFT, which in a few left the potential's cell as it was.", "In our tests the cohesive energies of 22 transition metals missed by 0.4 eV per atom on average, and a compound carries its elements' errors in proportion.", "The states at the Fermi level are averaged over about 0.1 eV.", "A label such as Au1 counts that element's sites, in the structure's order.", "The formation energy is relative to fcc Sr (ferromagnetic in r²SCAN, unlike the real metal; the moments lower that metal by about 8 meV per Sr atom), fcc Au, tetragonal In and grey Sn.", "Our list of phases has no other structure of this formula, so none was compared.", "r²SCAN puts grey tin, the reference for Sn, about 0.1 eV per atom too far below white tin, the metal (against the real difference in Mehl et al., arXiv:2010.07168). So a metal's formation energy can be about 0.1 eV too high for each Sn atom, as our fit to measured intermetallics also finds, with a wide scatter. That changes its energy above the hull only where elemental Sn is a competing phase."], "structure": {"cell": {"a": 4.628, "c": 12.037}, "sites": [["Sr", "2g", 0, 0.5, 0.2544], ["Au", "1a", 0, 0, 0], ["Au", "2g", 0, 0.5, 0.6363], ["In", "1b", 0.5, 0.5, 0], ["Sn", "1c", 0.5, 0.5, 0.5], ["Sn", "1d", 0, 0, 0.5], ["Sn", "2g", 0, 0.5, 0.8583]], "relaxed_in": "r²SCAN", "before_relaxation": {"source": "a calculated one from the Alexandria database", "space_group": "P-4m2", "cell": {"a": 4.731, "c": 11.911}, "sites": [["Sr", "2g", 0, 0.5, 0.2519], ["Au", "1a", 0, 0, 0], ["Au", "2g", 0, 0.5, 0.6341], ["In", "1b", 0.5, 0.5, 0], ["Sn", "1c", 0.5, 0.5, 0.5], ["Sn", "1d", 0, 0, 0.5], ["Sn", "2g", 0, 0.5, 0.8596]]}}, "values": {"formation_energy_eV_per_atom": -0.548, "energy_above_hull_meV_per_atom": 12, "cohesive_energy_eV_per_atom": 3.48, "band_gap_eV": 0.0, "states_at_fermi_level_per_eV_per_atom": 0.23, "unenhanced_sommerfeld_coefficient_mJ_per_K2_per_mol_of_atoms": 0.55, "density_g_per_cm3": 8.73, "volume_Å3_per_atom": 25.78, "magnetic_order": "none", "formation_energy_with_spin_orbit_eV_per_atom": -0.556, "band_gap_with_spin_orbit_eV": 0.0, "states_at_fermi_level_with_spin_orbit_per_eV_per_atom": 0.21, "dimensions_of_bonding": 3, "is_polar": false, "nearest_neighbours_Å": {"Au–Sn": 2.67, "In–Sn": 2.87, "Sr–Au": 3.53}, "neighbours": {"Sr": "6 Au (4 at 3.53 and 2 at 3.84 Å), 8 Sn (4 at 3.54 and 4 at 3.75 Å) and 2 In at 3.84 Å", "Au1": "4 Sn at 2.87 Å, 4 In at 3.27 Å and 4 Sr at 3.84 Å", "Au2": "5 Sn (1 at 2.67 and 4 at 2.84 Å) and 4 Sr at 3.53 Å", "In": "4 Sn at 2.87 Å, 4 Au at 3.27 Å and 4 Sr at 3.84 Å", "Sn1 and Sn2": "4 Au at 2.84 Å, 4 Sn at 3.27 Å and 4 Sr at 3.75 Å [distorted cuboctahedron]", "Sn3": "3 Au (1 at 2.67 and 2 at 2.87 Å), 2 In at 2.87 Å and 4 Sr at 3.54 Å"}, "lowest_mixture_of_other_formulas": [{"formula": "SrAuSn", "space_group": "Pnma", "share_of_atoms": 0.45, "formation_energy_eV_per_atom": -0.815, "structure_is_from": "the Materials Project"}, {"formula": "SrAu2Sn2", "space_group": "P4/nmm", "share_of_atoms": 0.25, "formation_energy_eV_per_atom": -0.585, "structure_is_from": "the Materials Project"}, {"formula": "AuIn2", "space_group": "Fm-3m", "share_of_atoms": 0.15, "formation_energy_eV_per_atom": -0.312, "structure_is_from": "the Materials Project"}, {"formula": "Sn", "share_of_atoms": 0.15}], "energy_above_that_mixture_meV_per_atom": 12}, "notes_on_the_results": {"notes": ["No lower state came from starting with parallel spins."]}, "run_times": {"relaxation_and_ground_state": ["The learned potential PET-MAD, first guess at the structure, which DFT may not use (10 atoms): 15 s on 4 vCPUs (AMD EPYC).", "r²SCAN single point, 5 runs (10 atoms): from 12 s (128 k-points, light settings) to 27 s (324 k-points) on 4 vCPUs (AMD EPYC), summing to 98 s.", "r²SCAN relaxation (10 atoms, 144 k-points, 8 steps): 18 s on 16 vCPUs (AMD EPYC).", "r²SCAN single point with band energies (10 atoms, 196 k-points, bands at 101 k-points): 18 s on 16 vCPUs (AMD EPYC).", "r²SCAN single point with density of states (10 atoms, 147 k-points, 1,176-point k-mesh for the density of states): 17 s on 16 vCPUs (AMD EPYC).", "r²SCAN+SOC single point with density of states (10 atoms, 147 k-points, 1,176-point k-mesh for the density of states): 62 s on 16 vCPUs (AMD EPYC).", "Together these used 38 vCPU-minutes."]}}